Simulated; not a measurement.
{"formula": "RbLuBeSe3", "space_group": "Cmcm", "property": "refractive index and optical absorption", "method": {"name": "r²SCAN+rVV10 by independent particles, moved to HSE06's gap, without excitons, local fields, phonons or spin–orbit coupling", "program": "dft", "known_error": "In our tests on 54 crystals with direct gaps over 1.2 eV, it missed the refractive index measured below the gap by 3% on average, while Abbe numbers were about a quarter too high, and absorption near the edge was often only half the measured."}, "notes": ["The onsets share the error of HSE06's gap. In our tests on 150 semiconductors to which it gave 1 to 4 eV, HSE06 missed the measured gap by 0.3 eV on average, and was up to about 1 eV too narrow in ionic ones.", "Coordinates of k are in the reciprocal axes of the conventional cell.", "The remaining notes are on the crystal's structure and ground state.", "The gap in r²SCAN+rVV10 is typically 20 to 30% too narrow, by our tests."], "caution": "Some of these results are doubtful; see the notes after them.", "structure": {"cell": {"a": 3.946, "b": 15.013, "c": 10.56}, "sites": [["Rb", "4c", 0, 0.2608, 0.25], ["Lu", "4a", 0, 0, 0], ["Be", "4c", 0, 0.541, 0.25], ["Se", "4c", 0, 0.9474, 0.25], ["Se", "8f", 0, 0.3799, 0.5718]], "relaxed_in": "r²SCAN+rVV10", "starting_structure": "a calculated one from the Open Quantum Materials Database"}, "values": {"refractive_index_at_long_wavelengths": 2.26, "electronic_permittivity": 5.09, "refractive_index_at_589_nm": 2.36, "refractive_index_at_589_nm_by_polarisation": {"along a": 2.42, "along b": 2.27, "along c": 2.4}, "birefringence_at_long_wavelengths": 0.115, "birefringence_at_589_nm": 0.155, "abbe_number": 15, "onset_of_direct_absorption_at_1_per_μm_eV": 3.11, "onset_above_band_gap_eV": 0.15, "onset_of_direct_absorption_at_10_per_μm_eV": 3.87, "direct_absorption_at_589_nm_per_μm": 0, "efficiency_of_an_ideal_solar_cell_0.5_μm_thick_by_direct_absorption_percent": 3.1}, "ground_state": {"method": "r²SCAN+rVV10", "program": "dft", "energy_above_hull_meV_per_atom": 19, "magnetic_order": "none"}, "notes_on_the_results": {"notes": ["Every transition is moved up by 0.49 eV, which makes the least direct gap 3.07 eV, as in HSE06. The band gap in HSE06 is 2.96 eV, and without phonons nothing is absorbed between the two.", "The transition across r²SCAN+rVV10's least direct gap, at the zone-boundary point k = (0, 1, 0), is weak: its Kane energy 2|p|²/m is 0.99 eV, as a mean over polarisations (3.0 along a, 0.00 along b and 0.00 along c). The first transition at that point whose mean Kane energy is 1 eV or more lies 0.86 eV higher.", "Some polarisation reaches 1 per μm at 3.07 eV, and at 3.67 eV all of them do, a spread of 0.60 eV. By axis, it is first reached at 3.07 eV along a, 3.67 eV along b and 3.63 eV along c.", "Up to 10 eV, the mean ε₂, smoothed by 0.1 eV, has peaks of 1.3 at 3.9 eV, 7.8 at 5.0 eV and 8.5 at 7.7 eV.", "Sunlight (AM1.5G) offers 2.1 mA/cm² above the band gap of 2.96 eV, of which a film 500 nm thick on a mirror, with no reflection at its front, absorbs 1.3 by direct transitions. With only the radiative loss of a perfect absorber with that gap, a film's efficiency would be 3.1%.", "Spin–orbit coupling, which is left out, narrows the band gap by 0.08 eV, and may move the onsets by as much."]}, "run_times": {"this_property": ["HSE06 single point with band energies (12 atoms, 48 k-points, bands at 1 k-point): 36 s on 16 vCPUs (Intel Xeon).", "r²SCAN+rVV10 single point with independent-particle optics (12 atoms, 81 k-points, 151 bands, k·p interpolation between the k-points): 1.8 min on 4 vCPUs (Intel Xeon).", "r²SCAN+rVV10 single point with independent-particle optics (12 atoms, 81 k-points, 1 k-point for the optics, 35 empty bands): 42 s on 4 vCPUs (Intel Xeon).", "Together these used 19 vCPU-minutes."]}}